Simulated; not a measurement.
{"formula": "Ge4Se3S", "space_group": "P-1", "property": "a dopant's or impurity's charge states, levels and formation energy", "of": {"defect": "N on Se's site", "site": ["Se", "2i", 0.2975, 0.8064, 0.8498]}, "series": ["Guests on Se's site in Ge4Se3S (P-1)", "N on Se's site in different crystals"], "results": {"r²SCAN+rVV10": {"method": {"name": "r²SCAN+rVV10 supercell at one k-point, searched from several starting structures in PBEsol, corrected for its size, and set against HSE06's band edges, with the energies of the states that are stable or nearly so from a larger supercell of 144 atoms at four k-points", "program": "VASP 6.6.1 for the supercells and the alignment of the band edges, and our DFT code for the host's permittivities, gap in HSE06 and competing phases, with our own scripts for the search, the relaxations and the size correction", "known_error": "As it's run here, 23 levels of single acceptors were 0.20 eV from measured ones on average, or 48% of their mean depth, and mostly too deep. It gave no value for 1 more, which may be the harder ones. The tests of the method as it's run here weren't blind: the calculation, and our rules for which values count, were refined after results on those cases had been seen, though nothing was fitted to them. With earlier builds and no larger supercell, a blind test missed our pass mark on 15 acceptors, whose depths were 0.20 eV from measured ones on average (75% of the mean depth), and mostly too large. Localised holes have come out as much as 0.8 eV too deep, which for Zn in Ga₂O₃ was 108% of the measured depth. Formation energies were checked only for 8 interstitial 3d metals in Si, and were 0.43 eV (16%) from measured ones on average, and mostly too low.", "formation_energies": "They are VASP's, all raised by 0.11 eV, which is our DFT code's difference from it on single points at a charge of −1, each with its own elements. That is because VASP's PAW files here are lighter."}, "values": {"host_band_gap_in_HSE06_eV": 1.46, "stable_charges": [0, -1], "further_charges_may_be_stable": true, "transition_levels": [{"charges": "0/-1", "rests_on": "the carrier's orbital in the distorted cell without it, which avoids self-interaction", "above_valence_band_eV": 0.16, "below_conduction_band_eV": 1.3}], "formation_energy_with_fermi_level_at_valence_band_top_eV": {"+1": 2.6, "0": 2.44, "-1": 2.6}, "formation_energy_with_fermi_level_in_mid_gap_eV": 1.87, "growth_for_these_energies": {"favours_the_defect": "most", "chemical_potentials_from_elements_at_0_K_eV": {"N": -1.03, "Se": -0.48}, "in_equilibrium_with": ["the phases into which the crystal would decompose, in its place", "elemental Ge", "N₂ gas at 1000 K and 1 bar", "solid GeSe from Alexandria"]}, "unpaired_electrons": {"0": 1, "-1": 0}}, "bader_charges": {"method": "Bader's partition of r²SCAN+rVV10's density in our DFT code, on VASP's structures and spins, in units of e. They are usually much smaller than formal charges.", "by_the_cell's_charge": {"−1": {"guest": -1.55, "atom_that_it_replaces": -0.68, "nearest_neighbours": [{"element": "Ge", "count": 3, "mean_charge": 0.89, "in_the_perfect_crystal": 0.72}]}}}, "second_code": {"method": "Our DFT code repeated the stable states in r²SCAN+rVV10 as single points on VASP's structures and spins, with its own PAW files and its own energies of the elements. It then searched each for a lower electronic state, with the spin free and the atoms held. The structures, the band edges, any change in a larger supercell and any hydrogen-like estimate are taken from the first calculation, so those aren't checked. For a localised carrier only the closed shell at its structure was repeated, since its energy is taken from that.", "levels_above_valence_band": {"(0/−1)": {"VASP_eV": 0.16, "dft_eV": 0.16, "difference_as_percent_of_the_gap": 0.5}}, "formation_energy_from_the_elements_in_mid_gap": {"VASP_eV": 1.22, "dft_eV": 1.32, "difference_as_percent": 8.7}, "search_by_charge": {"−1": "It found no state more than 0.05 eV lower."}}}, "HSE06": {"method": {"name": "HSE06 supercell at one k-point, with the atoms relaxed from where r²SCAN+rVV10 left them after a search in PBEsol, and corrected for its size, with r²SCAN+rVV10's changes of energy in a larger supercell of 144 atoms at four k-points", "program": "Our DFT code, after the semilocal runs in VASP 6.6.1, with our own scripts for the search, the relaxations and the size correction", "known_error": "As it's run here, 22 levels of single acceptors were 0.12 eV from measured ones on average, or 29% of their mean depth. It gave no value for 2 more, which may be the harder ones. The tests of the method as it's run here weren't blind: the calculation, and our rules for which values count, were refined after results on those cases had been seen, though nothing was fitted to them. It usually binds a localised hole less deeply than the study in r²SCAN does."}, "values": {"host_band_gap_eV": 1.46, "stable_charges": [0, -1], "further_charges_may_be_stable": true, "transition_levels": [{"charges": "0/-1", "above_valence_band_eV": 0.11, "below_conduction_band_eV": 1.35}]}}, "DD-RSH-CAM": {"method": {"name": "DD-RSH-CAM supercell at one k-point, with the atoms relaxed from where r²SCAN+rVV10 left them after a search in PBEsol, and corrected for its size, with r²SCAN+rVV10's changes of energy in a larger supercell of 144 atoms at four k-points", "program": "Our DFT code, after the semilocal runs in VASP 6.6.1, with our own scripts for the search, the relaxations and the size correction", "known_error": "As it's run here, 20 levels of single acceptors were 0.53 eV from measured ones on average, or 122% of their mean depth, and mostly too deep. We count that as a miss. It gave no value for 4 more, which may be the harder ones. The tests of the method as it's run here weren't blind: the calculation, and our rules for which values count, were refined after results on those cases had been seen, though nothing was fitted to them. Localised holes have come out over 1 eV too deep, which for Li in MgO is over 150% of the measured depth."}, "values": {"host_band_gap_eV": 1.41, "stable_charges": [0, -1], "further_charges_may_be_stable": true, "transition_levels": [{"charges": "0/-1", "above_valence_band_eV": 0.16, "below_conduction_band_eV": 1.26}]}}}, "formation_energy_from_the_elements_in_mid_gap": {"about": "The guest comes from its element at 0 K, and any atom that it replaces returns to its own, so no compound limits their chemical potentials. The Fermi level is in the middle of HSE06's gap, and each method has its own lowest charge there. The elements have r²SCAN's structures and magnetic orders in each method, but for weak moments and moves worth under 0.05 eV, and any change that r²SCAN found in a larger supercell is added in each. Unless it's noted otherwise, the r²SCAN and rev-vdW-DF2 values are VASP's, shifted by our DFT code's difference from it on single points in r²SCAN. The HSE06 value comes from the same code and supercells as its levels, with no dispersion forces. The rev-vdW-DF2 value comes from single points in VASP on r²SCAN's structures and spins, at each charge within 0.5 eV of the lowest in r²SCAN. HSE06's and rev-vdW-DF2's formation energies haven't been checked against measurements.", "r²SCAN+rVV10": {"program": "VASP, shifted towards our DFT code", "charge": -1, "energy_eV": 1.32}, "HSE06": {"program": "our DFT code", "charge": -1, "energy_eV": 1.57, "by_charge_with_fermi_level_at_valence_band_top_eV": {"0": 2.19, "−1": 2.3}}, "rev-vdW-DF2": {"program": "VASP, shifted towards our DFT code", "charge": -1, "energy_eV": 1.43}, "agreement": {"on_the_sign": "they agree", "spread_eV": 0.25, "spread_as_percent_of_the_mean_size": 17}}, "explaining_quantities": {"about": "These are for the first supercell, and the charges that came out stable, except those whose energy is only an estimate. Each functional relaxes from the last one's structure, and stops once it's predicted to gain under 8 meV more (16 in r²SCAN, after its first step), so distances may be a few hundredths of an Å off its own minimum, or still the last one's. One k-point can split bonds that should be equal, by as much as 6% for a soft centre in a narrow gap, and so a splitting of that size doesn't show a real distortion. A guest's move off its site may be false too. Orbitals are Kohn–Sham ones at the supercell's one k-point, which misses the band edges, and count from that functional's own valence-band top with no correction for the cell's charge, so they aren't transition levels. The nearest atoms needn't all be bonded.", "host_band_edges_on_r²SCAN+rVV10's_structure_with_the_mean_potentials_aligned": {"r²SCAN+rVV10": {"valence_band_top_eV": 0.0, "conduction_band_bottom_eV": 1.1}, "HSE06": {"valence_band_top_eV": -0.16, "conduction_band_bottom_eV": 1.3}}, "host_static_permittivity_in_r²SCAN_principal_values": [17.0, 17.6, 21.9], "r²SCAN+rVV10": {"moments_and_shares": "within VASP's atomic spheres", "nearest_atoms_of_the_replaced_atom_Å": {"Ge": [2.54, 2.55, 2.58]}, "by_charge": {"0": {"nearest_atoms_Å": {"Ge": [1.87, 1.97, 1.97]}, "guest_off_its_site_Å": 0.5, "largest_move_of_a_host_atom_Å": 0.53, "percent_of_the_trapped_carrier_on_the_guest": 12}, "-1": {"nearest_atoms_Å": {"Ge": [1.93, 1.93, 1.94]}, "guest_off_its_site_Å": 0.49, "largest_move_of_a_host_atom_Å": 0.49, "the_cell's_moment_μB": 0, "highest_filled_orbital": {"eV": -0.09, "percent_on_the_guest": 5}, "lowest_empty_orbital": {"eV": 1.3, "percent_on_the_guest": 0}}}}, "HSE06": {"moments_and_shares": "Hirshfeld's and Voronoi's, in our DFT code", "nearest_atoms_of_the_replaced_atom_Å": {"Ge": [2.54, 2.54, 2.58]}, "by_charge": {"+1": {"is_settled": false, "nearest_atoms_Å": {"Ge": [1.91, 1.92, 1.93]}, "guest_off_its_site_Å": 0.61, "largest_move_of_a_host_atom_Å": 0.47, "the_cell's_moment_μB": 0, "highest_filled_orbital": {"eV": -0.22, "percent_on_the_guest": 1}, "lowest_empty_orbital": {"eV": 0.21, "percent_on_the_guest": 6}}, "0": {"nearest_atoms_Å": {"Ge": [1.87, 1.95, 1.95]}, "guest_off_its_site_Å": 0.52, "largest_move_of_a_host_atom_Å": 0.51, "the_cell's_moment_μB": 1, "moment_on_the_guest_μB": 0.13, "highest_filled_orbital": {"eV": -0.13, "percent_on_the_guest": 3}, "lowest_empty_orbital": {"eV": 0.44, "percent_on_the_guest": 11}}, "-1": {"nearest_atoms_Å": {"Ge": [1.91, 1.92, 1.93]}, "guest_off_its_site_Å": 0.5, "largest_move_of_a_host_atom_Å": 0.5, "the_cell's_moment_μB": 0, "highest_filled_orbital": {"eV": -0.1, "percent_on_the_guest": 4}, "lowest_empty_orbital": {"eV": 1.68, "percent_on_the_guest": 1}}}}, "DD-RSH-CAM": {"moments_and_shares": "Hirshfeld's and Voronoi's, in our DFT code", "nearest_atoms_of_the_replaced_atom_Å": {"Ge": [2.55, 2.55, 2.58]}, "by_charge": {"+1": {"is_settled": false, "nearest_atoms_Å": {"Ge": [1.91, 1.91, 1.92]}, "guest_off_its_site_Å": 0.61, "largest_move_of_a_host_atom_Å": 0.48, "the_cell's_moment_μB": 0, "highest_filled_orbital": {"eV": -0.2, "percent_on_the_guest": 1}, "lowest_empty_orbital": {"eV": 0.32, "percent_on_the_guest": 5}}, "0": {"nearest_atoms_Å": {"Ge": [1.87, 1.93, 1.94]}, "guest_off_its_site_Å": 0.53, "largest_move_of_a_host_atom_Å": 0.51, "the_cell's_moment_μB": 1, "moment_on_the_guest_μB": 0.12, "highest_filled_orbital": {"eV": -0.11, "percent_on_the_guest": 3}, "lowest_empty_orbital": {"eV": 0.43, "percent_on_the_guest": 9}}, "-1": {"nearest_atoms_Å": {"Ge": [1.91, 1.91, 1.92]}, "guest_off_its_site_Å": 0.49, "largest_move_of_a_host_atom_Å": 0.51, "the_cell's_moment_μB": 0, "highest_filled_orbital": {"eV": -0.1, "percent_on_the_guest": 4}, "lowest_empty_orbital": {"eV": 1.63, "percent_on_the_guest": 1}}}}}, "structure": {"host": {"relaxed_in": "r²SCAN+rVV10", "relaxed_by": "our DFT code", "cell": {"a": 5.879, "b": 5.879, "c": 11.485, "alpha": 101.76, "beta": 102.22, "gamma": 100.71}, "sites": [["Ge", "2i", 0.1277, 0.246, 0.1248], ["Ge", "2i", 0.2418, 0.616, 0.6208], ["Ge", "2i", 0.2437, 0.8702, 0.3798], ["Ge", "2i", 0.3627, 0.2547, 0.8678], ["Se", "2i", 0.2075, 0.697, 0.1512], ["Se", "2i", 0.2975, 0.8064, 0.8498], ["Se", "2i", 0.3033, 0.2989, 0.3545], ["S", "2i", 0.1889, 0.2112, 0.6502]], "starting_structure": "an ordered model of a disordered alloy, made by putting other elements into a structure from the Materials Project or the Crystallography Open Database and relaxing it with the learned potential PET-OMat"}, "defect_in_r²SCAN+rVV10": {"supercell_vectors_Å": [[-11.759, 0.017, -0.021], [3.539, -2.952, -10.849], [-3.71, -11.548, 0.007]], "the_16_nearest_atoms_from_the_guest_by_charge_Å": {"0": [["Ge", 0.62, -0.56, -1.68], ["Ge", 0.14, 1.88, 0.55], ["Ge", -1.81, -0.49, 0.6], ["S", -0.29, 2.66, -1.78], ["Se", -2.64, -0.26, -1.85], ["S", 0.76, -2.95, -1.72], ["Se", 3.11, -0.24, -1.79], ["Se", -2.05, -3.1, 0.36], ["Se", 2.67, 2.6, 0.34], ["Ge", 1.28, -3.47, 0.64], ["Ge", 3.69, -0.61, 0.69], ["Ge", -1.83, 1.53, 3.28], ["Se", -0.8, -1.73, 3.59], ["Se", 1.56, 1.13, 3.6], ["Ge", 1.73, -1.41, 3.43], ["Ge", -2.64, 2.27, -2.19]], "-1": [["Ge", 0.49, -0.46, -1.8], ["Ge", 0.1, 1.85, 0.54], ["Ge", -1.8, -0.45, 0.58], ["S", -0.33, 2.69, -1.85], ["Se", -2.71, -0.23, -1.91], ["S", 0.76, -2.99, -1.71], ["Se", 3.12, -0.24, -1.77], ["Ge", 1.22, -3.42, 0.61], ["Se", 2.65, 2.58, 0.35], ["Se", -2.06, -3.08, 0.36], ["Ge", 3.63, -0.57, 0.69], ["Se", -0.83, -1.71, 3.61], ["Ge", 1.7, -1.4, 3.45], ["Se", 1.52, 1.13, 3.62], ["Ge", -1.88, 1.56, 3.29], ["Ge", -2.7, 2.31, -2.18]]}}}, "notes": {"on all the methods": ["Charges from +1 to −1 were calculated, in a supercell of 64 atoms whose images lie 11.8 Å apart. There, at one mean-value k-point, away from Γ, VASP relaxed 82 defect structures with PBEsol, and then, with r²SCAN+rVV10, the best at each charge that the defect held. A relaxation stops, often at its first step in the second functional, once it is predicted to gain under 4 meV more in the first or 8 meV in the second (16 after its first step), and that gain is counted. One that runs out of steps may have up to 50 meV left. The size correction (after Kumagai and Oba) uses a static permittivity of 17 to 22 by axis. Of the structures in PBEsol, 28 began from random distortions on the reported site, at charges of +1, 0 and −1, and two of these came to no usable end. Where PBEsol left other forms near the best there, the lowest few were relaxed in r²SCAN+rVV10 too. That stage found no clearly lower state that is counted. Each of three sites of Se had its own search through the charges. The numbers here are for the site Se2, on which the defect costs least in r²SCAN+rVV10, to within 0.05 eV, at a charge of 0.", "The levels on the other sites are only for information, and are from r²SCAN+rVV10's energies in the first supercell, counted from HSE06's valence-band top. On Se1 it costs as much in mid-gap, and has (0/−1) shallow, about 0.042 eV from the valence-band top by a hydrogen-like model. On Se3 it costs 0.02 eV more in mid-gap, and has (0/−1) at 0.21 eV.", "Only the nearest neighbours are listed, so longer bonds may be left out.", "An element's sites are numbered in the order in which the structure lists them.", "Every value leaves out spin–orbit coupling, which in r²SCAN+rVV10 hardly changes the host's gap.", "The host was relaxed with its symmetry kept. On a coarser k-mesh that both codes took, VASP's gap with the supercell's PAW files differs from our DFT code's in HSE06 by −0.006 eV (−0.4%), and in DD-RSH-CAM by +0.026 eV (+1.8%).", "DD-RSH-CAM's share of exact exchange comes from the electronic permittivity in r²SCAN, and wasn't made self-consistent. Fitted to the screening in the random-phase approximation on r²SCAN's bands, its inverse range is 1.24 Å⁻¹.", "The search can still miss a lower structure. In 91 settled defects of a random sample, twelve further random starting structures at each charge that they held lowered the least energy at some Fermi level by over 0.1 eV in 11, in r²SCAN's first supercell. The median of those falls was 0.4 eV (17% of the gap), and the largest 1.9 eV. Counting unstable charges too, 27 of 424 states fell by over 0.1 eV. This record's values include no such further random structures.", "To scale any error here, 0.1 eV is 6.9% of this crystal's gap in HSE06. The tests and other runs of ours that the methods' notes cite mostly used earlier builds of the programs."], "on r²SCAN+rVV10": ["Aligned by the mean electrostatic potential, HSE06's valence-band top lies 0.16 eV below r²SCAN+rVV10's, and its conduction-band bottom 0.19 eV above r²SCAN+rVV10's, whose gap is 1.10 eV with the supercell's settings. Unless it is said below, a deep level stays put while those edges move, so its depth changes by that edge's shift.", "With r²SCAN+rVV10, VASP also relaxed the states that are stable or nearly so in a larger supercell, of 144 atoms whose images lie 15.6 Å apart, and corrected them likewise. That changed their energies by −0.11 eV at +1, −0.06 eV at 0, −0.03 eV at 0 with the hole trapped and −0.04 eV at −1. In that cell they and the perfect crystal were last relaxed with four k-points in place of one, which by itself changed their energies by up to 0.04 eV, except that a state with a trapped or a widely spread carrier kept one, and takes that change from a state without it. The results include those changes, while the structures and the relaxation that follows a capture are the first cell's. Any other charge takes the change of the nearest one that was repeated without a trapped carrier. Counting from the valence-band top, the first cell alone gave (0/−1) at 0.16 eV.", "At the level (0/−1) the hole is localised on and around one Ge (one with 1 N, 1 S and 1 Se neighbours), though it is at the point of spreading. Its energy is taken from the orbital that it empties, in the distorted cell with that orbital filled, since r²SCAN would spread it out, and moves with the valence-band top from r²SCAN to HSE06. It isn't known whether the defect can turn positive, since no starting structure put a second hole into the first one's distortion.", "At a charge of −1, it has 3 Ge at 1.93 Å, where Se had 3 Ge at 2.55 Å, and lies 0.5 Å off the site. At a charge of 0 the defect has the localised hole. 24% of its orbital is on one Ge, with 12% on one N, 14% in all on two Se and 7% on one S nearby. The Ge's bond to N, of 1.93 Å, shortens by 0.05 Å, its bond to S, of 2.55 Å, shortens by 0.15 Å, and its bond to Se, of 2.64 Å, shortens by 0.12 Å. The Ge moves 0.22 Å relative to those neighbours.", "These energies put the crystal 31 meV per atom above its competing phases of other formulas, so it is taken as level with them, which narrows the chemical potentials' range or fixes them.", "The following capture's numbers are only for information, and aren't settled, since the carrier is loosely trapped, and in an earlier test in GaN such a one's emission came out 0.8 eV too low, or 23% of its gap. At a charge of 0 the defect can capture an electron from the conduction-band bottom, which frees 1.30 eV. The atoms then move, by 3.2 amu^½ Å in mass-weighted distance, and give 0.37 eV to phonons, so the emission peaks at 0.93 eV. Of that relaxation, 0.06 eV is the correction for the cell's size, mostly for the ions' polarisation beyond it. The motion and its forces are only those within the cell. By the forces that set off that motion, the phonons' mean energy is 39 meV, and so the Huang–Rhys factor is 9.6. That makes the band 0.28 eV wide at half its height in the cold, and 0.35 eV at 300 K. The two states' parabolas cross 0.58 eV up, which is the classical barrier to capture without light. Any error in HSE06's gap passes into these energies.", "N₂ is taken as no richer than at 1000 K and 1 bar, and all else is at 0 K.", "At a charge of +1, where it isn't stable, the last carriers may be the band's own, which only so small a cell holds near the defect. At a charge of 0 the hole is no deeper than so loose a carrier can come out too deep, so it may not be localised at all. In GaN, two holes that spread as far over their neighbours as this one still came out about 0.2 eV too deep, or 6% of its gap, in the larger supercell.", "The chemical potentials rest on energies at 0 K in r²SCAN+rVV10, by our DFT code, of the elements, the host and any competing phases, each relaxed within its symmetry and searched for lower magnetic states in small cells. Those phases were picked from lists of known and predicted crystals by earlier calculations and learned potentials' estimates, so one may have been missed. Unmeasured cells that seem to be only the host with a little of the guest weren't counted."], "on HSE06": ["Our DFT code then relaxed the perfect cell and four of the defect's structures in HSE06, on the same lattice but without dispersion forces. The perfect cell's atoms moved by up to 0.02 Å, which gained 0.02 eV, and the defect's structures were given the same moves beforehand. The valence-band top and the gap of 1.47 eV are HSE06's by our DFT code for the crystal's own cell, whose atoms were relaxed likewise, but on a k-mesh and with its symmetry kept. That widened the gap by 0.01 eV.", "A carrier is widely spread in the hybrid. In so small a cell such a hole's exchange with itself and the size correction tend to make its level too deep, and it may really be shallow. The levels beside a charge of +1 aren't settled.", "A charge of +1 isn't counted, since its last carriers are probably the band's own, which only so small a cell holds near the defect.", "At each structure's end our DFT code searched for a lower electronic state, with the net spin free. The atoms were held in that search, so it can miss a state that is lower only once they have moved. For the states that count it found none more than 0.03 eV lower.", "With r²SCAN+rVV10, VASP also relaxed the states that are stable or nearly so in a larger supercell, of 144 atoms whose images lie 15.6 Å apart, and corrected them likewise. That changed their energies by −0.11 eV at +1, −0.03 eV at 0 and −0.04 eV at −1. In that cell they and the perfect crystal were last relaxed with four k-points in place of one, which by itself changed their energies by up to 0.04 eV, except that a state with a trapped or a widely spread carrier kept one, and takes that change from a state without it. HSE06 wasn't run in that cell, and its energies at those charges are given the same changes. Any other charge takes the change of the nearest one that was repeated without a trapped carrier. Where its own hole is spread and not trapped, that state takes the change of the one without it.", "As the Fermi level rises through the gap, the defect's charge seems to go from +1 to 0, then −1. (+1/0) isn't settled, and came out 0.06 eV above the valence-band top and 1.40 eV below the conduction-band bottom. (0/−1) lies 0.11 eV above the valence-band top and 1.35 eV below the conduction-band bottom.", "Counting from the valence-band top, the study from r²SCAN+rVV10's energies, in HSE06's gap of 1.46 eV on r²SCAN's structure, has (0/−1) at 0.16 eV. That study's energy at a charge of 0 isn't plain r²SCAN's, whose self-interaction tends to spread a carrier. The trapped hole's energy is taken from its orbital, as calculated in the same structure without that carrier.", "At a charge of −1, it has 3 Ge at 1.92 Å, where Se had 3 Ge at 2.55 Å, and lies 0.5 Å off the site. At a charge of 0, with one unpaired electron and 38% of the atoms' spin on one Ge and one N, it has 3 Ge at 1.87 to 1.95 Å, where Se had 3 Ge at 2.55 Å, and lies 0.5 Å off the site. At a charge of +1, it has 3 Ge at 1.92 Å, where Se had 3 Ge at 2.55 Å, and lies 0.6 Å off the site.", "The defect's own relaxation in HSE06 gained 0.01 eV at +1, 0.02 eV at 0 and 0.01 eV at −1. At a charge of +1 a carrier has a wide orbital, which in so small a cell gains up to 0.09 eV too much by exchange with itself, so it may be bound that much less.", "These further numbers aren't settled. Another state at a charge of 0 isn't counted, since a carrier has a wide orbital, which in so small a cell gains too much by exchange with itself. If it is counted, then by HSE06's own states, at +1, 0 and −1, (+1/0) lies 0.06 eV above the valence-band top, and (0/−1) lies 0.12 eV above the valence-band top. The energy of so spread a hole depends on the cell. At its one k-point, the perfect crystal's highest filled level lies 0.16 eV below the valence-band top, and the hole gains up to 0.09 eV by exchange with itself.", "No starting structure put a second hole into the first one's distortion, so a state with two may lie lower than any here, which would deepen its level or add one."], "on DD-RSH-CAM": ["Our DFT code then relaxed the perfect cell and four of the defect's structures in DD-RSH-CAM, on the same lattice but without dispersion forces. The perfect cell's atoms moved by up to 0.02 Å, which gained 0.01 eV, and the defect's structures were given the same moves beforehand. The valence-band top and the gap of 1.41 eV are DD-RSH-CAM's by our DFT code for the crystal's own cell, whose atoms were relaxed likewise, but on a k-mesh and with its symmetry kept. That hardly changed the gap. DD-RSH-CAM's share of exact exchange falls from 100% at short range to 8% at long range, which is the inverse of the crystal's electronic permittivity, and is half way between at 0.4 Å.", "A carrier is widely spread in the hybrid. In so small a cell such a hole's exchange with itself and the size correction tend to make its level too deep, and it may really be shallow. The levels beside a charge of +1 aren't settled.", "A charge of +1 isn't counted, since its last carriers are probably the band's own, which only so small a cell holds near the defect.", "At each structure's end our DFT code searched for a lower electronic state, with the net spin free. The atoms were held in that search, so it can miss a state that is lower only once they have moved. For the states that count it found none more than 0.03 eV lower.", "With r²SCAN+rVV10, VASP also relaxed the states that are stable or nearly so in a larger supercell, of 144 atoms whose images lie 15.6 Å apart, and corrected them likewise. That changed their energies by −0.11 eV at +1, −0.03 eV at 0 and −0.04 eV at −1. In that cell they and the perfect crystal were last relaxed with four k-points in place of one, which by itself changed their energies by up to 0.04 eV, except that a state with a trapped or a widely spread carrier kept one, and takes that change from a state without it. DD-RSH-CAM wasn't run in that cell, and its energies at those charges are given the same changes. Any other charge takes the change of the nearest one that was repeated without a trapped carrier. Where its own hole is spread and not trapped, that state takes the change of the one without it.", "Counting from the valence-band top, the study from r²SCAN+rVV10's energies, in HSE06's gap of 1.5 eV, has (0/−1) at 0.16 eV. That puts (0/−1) 1.30 eV below HSE06's conduction-band bottom. That study's energy at a charge of 0 isn't plain r²SCAN's, whose self-interaction tends to spread a carrier. The trapped hole's energy is taken from its orbital, as calculated in the same structure without that carrier.", "At a charge of −1, it has 3 Ge at 1.92 Å, where Se had 3 Ge at 2.55 Å, and lies 0.5 Å off the site. At a charge of 0, with one unpaired electron and 32% of the atoms' spin on one Ge and one N, it has 3 Ge at 1.87 to 1.94 Å, where Se had 3 Ge at 2.55 Å, and lies 0.5 Å off the site. At a charge of +1, it has 3 Ge at 1.91 Å, where Se had 3 Ge at 2.55 Å, and lies 0.6 Å off the site.", "The defect's own relaxation in DD-RSH-CAM gained 0.03 eV at +1, 0.04 eV at 0 and 0.03 eV at −1. At a charge of +1 a carrier has a wide orbital, which in so small a cell gains up to 0.13 eV too much by exchange with itself, so it may be bound that much less.", "The atoms then move, by 2.7 amu^½ Å in mass-weighted distance, and give 0.25 eV to phonons, so the emission peaks at 1.00 eV. Of that relaxation, 0.06 eV is the correction for the cell's size, mostly for the ions' polarisation beyond it. The motion and its forces are only those within the cell. By the forces that set off that motion, the phonons' mean energy is 35 meV, and so the Huang–Rhys factor is 7.2. That makes the band 0.22 eV wide at half its height in the cold, and 0.29 eV at 300 K. The two states' parabolas cross 0.99 eV up, which is the classical barrier to capture without light. Any error in DD-RSH-CAM's gap passes into these energies. Stiff modes rule the phonons' mean energy, so the Huang–Rhys factor is a lower bound. This hybrid's light, as it's calculated here, wasn't checked against measurement. This capture's relaxation rests on one k-point in the first supercell, and has no usable check on more. ", "These further numbers aren't settled. Another state at a charge of 0 isn't counted, since a carrier has a wide orbital, which in so small a cell gains too much by exchange with itself. If it is counted, then by DD-RSH-CAM's own states, at +1, 0 and −1, (+1/0) lies 0.12 eV above the valence-band top, and (0/−1) lies 0.17 eV above the valence-band top. The energy of so spread a hole depends on the cell. At its one k-point, the perfect crystal's highest filled level lies 0.15 eV below the valence-band top, and the hole gains up to 0.13 eV by exchange with itself.", "No starting structure put a second hole into the first one's distortion, so a state with two may lie lower than any here, which would deepen its level or add one."]}, "run_times": ["HSE06 single point, with a search for lower states, in our DFT code (64 atoms): 572 s on 8 vCPUs (AMD EPYC).", "HSE06 relaxation, with a search for lower states, in our DFT code, 5 runs (64 atoms): 756 to 2,356 s each on 8 vCPUs (AMD EPYC, Intel Xeon).", "HSE06 band edges of the host in our DFT code, 2 runs (16 atoms): 36 to 104 s each on 16 vCPUs (AMD EPYC, Intel Xeon).", "HSE06 relaxation of the host's own cell in our DFT code (16 atoms): 236 s on 8 vCPUs (Intel Xeon).", "DD-RSH-CAM single point, with a search for lower states, in our DFT code, 2 runs (64 atoms): 571 to 1,963 s each on 8 vCPUs (Intel Xeon).", "DD-RSH-CAM relaxation, with a search for lower states, in our DFT code, 5 runs (64 atoms): 942 to 9,284 s each on 8 vCPUs (AMD EPYC, Intel Xeon).", "DD-RSH-CAM band edges of the host in our DFT code, 2 runs (16 atoms): 76 to 142 s each on 16 vCPUs (AMD EPYC, Intel Xeon).", "DD-RSH-CAM relaxation of the host's own cell in our DFT code (16 atoms): 495 s on 8 vCPUs (Intel Xeon).", "HSE06 single point of a reference in our DFT code, 2 runs (2 to 3 atoms): 8 to 26 s each on 8 vCPUs (AMD EPYC).", "r²SCAN+rVV10 single point, with a search for lower states, in our DFT code, 3 runs (64 atoms): 67 to 196 s each on 8 vCPUs (AMD EPYC, Intel Xeon).", "r²SCAN+rVV10 single point of a reference in our DFT code, 2 runs (2 to 3 atoms): 3 to 6 s each on 8 vCPUs (AMD EPYC, Intel Xeon)."]}